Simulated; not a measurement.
{"formula": "Hf2MoGa5", "space_group": "I4/mmm", "property": "orbital make-up of the electronic states", "method": {"name": "r²SCAN, with Löwdin's projections of the states", "program": "our DFT code", "known_error": "In our tests on 61 crystals, our DFT code and VASP agreed within 0.05 eV on a centre and 1 point on a share nine times in ten, but another choice of orbitals often changes a share by 10 to 60% of itself, and typically moves a centre by 0.1 eV, or by 0.3 for an early metal's d and 0.7 for a metal's p."}, "notes": ["Our DFT code projects the states on free atoms' orbitals, made orthogonal by Löwdin's method, and our own script averages over energy, so counts and shares are approximate.", "A shell's centre is the mean energy of the middle 80% of its filled states, over all its element's atoms, and its marks are the means around their 10% and 90% points. Its count includes its share of the bonds, so a formally empty shell has one too.", "Energies are from the Fermi level, and states are counted down to −17 eV. A shell may have gaps between its marks, so its centre is a mean and needn't be a level. Weight in a distant band can pull a mark far out, and the centre too.", "Densities of states are of both spins, and are converged to about 5%, except beside narrow peaks and in dips. Those at the Fermi level are averaged over about 0.1 eV, so beside a steep edge they take in its tail.", "The rest of the states lies in shells that aren't named, such as most elements' outer s, or in no orbital, as between the atoms. Most metals' empty p shells aren't projected on, so their neighbours' counts and shares take in part of that weight.", "These states are calculated without spin–orbit coupling, which would split Hf 5d."], "values": {"filled_shells": {"Hf 5d": {"electrons_per_atom": 3.2, "centre_eV": -2.88, "lower_mark_eV": -6.9, "upper_mark_eV": -0.7}, "Mo 4d": {"electrons_per_atom": 5.3, "centre_eV": -2.1, "lower_mark_eV": -4.9, "upper_mark_eV": -0.5}, "Ga 4s": {"electrons_per_atom": 1.0, "centre_eV": -6.99, "lower_mark_eV": -10.3, "upper_mark_eV": -2.6}, "Ga 4p": {"electrons_per_atom": 2.1, "centre_eV": -4.02, "lower_mark_eV": -8.8, "upper_mark_eV": -1.2}}, "states_at_the_fermi_level_per_eV_per_atom": 0.46, "mean_states_per_eV_per_atom_in_ranges_from_the_fermi_level": {"−1.5 to 0 eV": 0.43, "−0.3 to 0 eV": 0.45, "0 to 0.3 eV": 0.51, "0 to 1.5 eV": 0.45}, "shares_at_the_fermi_level_percent": {"Mo 4d": 34, "Hf 5d": 29, "Ga 4p": 24, "Ga 4s": 8, "the rest": 5}, "states_at_the_fermi_level_per_eV_per_atom_of_its_element": {"Hf 5d": 0.53, "Mo 4d": 1.26, "Ga 4s": 0.061, "Ga 4p": 0.18}}, "structure": {"cell": {"a": 5.718, "c": 8.106}, "sites": [["Hf", "4c", 0, 0.5, 0], ["Mo", "2a", 0, 0, 0], ["Ga", "2b", 0, 0, 0.5], ["Ga", "8f", 0.25, 0.25, 0.25]], "relaxed_in": "r²SCAN", "starting_structure": "a calculated one from the Alexandria database"}, "ground_state": {"method": "r²SCAN", "program": "our DFT code", "energy_above_hull_meV_per_atom": 92, "magnetic_order": "none"}, "notes_on_the_results": {"notes": ["Within 1.5 eV of the Fermi level the density of states, per eV and atom and averaged over about 0.1 eV, is highest (0.64) at the lower end of that range. Within 1.5 eV of the Fermi level it is lowest (0.26) at −0.80 eV."]}, "run_times": {"this_property": ["Our DFT code, r²SCAN single point with density of states (8 atoms, 9×9×9 k-mesh, 16×16×16 k-mesh for the density of states): 21 s on 16 vCPUs (AMD EPYC)."]}}